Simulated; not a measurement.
{"formula": "TlSnBrF2", "space_group": "P2_1/m", "property": "electric field gradients and quadrupole couplings", "method": {"name": "r²SCAN+rVV10", "program": "dft", "known_error": "In our tests on 74 crystals, 83 quadrupole couplings of various elements lay typically 10% from the measured ones, and within 25% four times in five, though small ones can be far off."}, "notes": ["The gradients are for atoms at rest. Vzz is the tensor's principal value of largest size. A coupling is the size of eQVzz/h, for the isotope's tabulated quadrupole moment Q (Stone, IAEA, INDC(NDS)-0833, 2021). A site's number counts its element's sites in the structure's order.", "Spin–orbit coupling is left out, which can move the gradients at and beside Tl and Sn. In our tests it moved some heavy elements' by next to nothing, and Bi's in Bi₂Se₃ by over half.", "We haven't compared a gradient at Tl with measurement, so the known error doesn't cover it.", "The remaining notes are on the crystal's structure and ground state.", "Without spin–orbit coupling, the gap in r²SCAN+rVV10 of a halide of Tl or Pb is typically about 10% too narrow.", "With spin–orbit coupling a gap in r²SCAN+rVV10 is usually too narrow, so it needn't be nearer the real one than the gap without."], "caution": "The crystal's structure or ground state is in some doubt; see the notes after the results.", "values": {"sites": {"Tl": {"Vzz_1e21_V_per_m2": -5.69, "asymmetry": 0.03}, "Sn": {"Vzz_1e21_V_per_m2": -25.1, "asymmetry": 0.21}, "Br": {"Vzz_1e21_V_per_m2": 5.45, "asymmetry": 0.12, "Vzz_axis": "towards a neighbouring F", "isotope": "79Br", "quadrupole_coupling_size_MHz": 40.7, "highest_NQR_line_MHz": 20.4}, "F1": {"Vzz_1e21_V_per_m2": -5.93, "asymmetry": 0.24}, "F2": {"Vzz_1e21_V_per_m2": 8.42, "asymmetry": 0.19}}}, "structure": {"cell": {"a": 6.233, "b": 4.334, "c": 9.058, "beta": 101.3}, "sites": [["Tl", "2e", 0.1816, 0.25, 0.4254], ["Sn", "2e", 0.2059, 0.25, 0.9248], ["Br", "2e", 0.6053, 0.25, 0.2996], ["F", "2e", 0.9386, 0.25, 0.0562], ["F", "2e", 0.9537, 0.25, 0.7447]], "relaxed_in": "r²SCAN+rVV10", "starting_structure": "a calculated one from the Alexandria database"}, "ground_state": {"method": "r²SCAN+rVV10", "program": "dft", "energy_above_hull_meV_per_atom": 33, "magnetic_order": "none"}, "notes_on_the_results": {"notes": ["By Löwdin's projections, Br's p orbital along the axis of Vzz holds 1.75 electrons, and the two across it 1.82 each on average. These counts move charge from anions to cations, so they compare only between sites with like neighbours, and to about 0.03 electron. In our tests an imbalance of under 0.2 electron followed the gradient poorly.", "The remaining notes are on the crystal's structure and ground state.", "The crystal's relaxation moved far from the starting structure."]}, "run_times": {"this_property": ["r²SCAN+rVV10 single point with electric field gradients (10 atoms, 168 k-points): 6 s on 16 vCPUs (AMD EPYC).", "r²SCAN+rVV10 single point (10 atoms, 168 k-points): 15 s on 16 vCPUs (Intel Xeon).", "Together these used 5.6 vCPU-minutes."]}}